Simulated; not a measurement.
{"formula": "Cu2InIrO6", "space_group": "C2/c", "property": "a calculation that gave no result", "of": {"calculation": "the spins' linear response", "settings": {"transition": "Néel", "functional": "r2SCAN"}}, "method": {"name": "the spins' linear response, for the crystal as relaxed in r²SCAN+U (U = 3 eV on Cu)", "program": "dft"}, "notes": ["The remaining notes are on the crystal's structure and ground state.", "In our tests on ten oxides and oxychlorides of divalent Cu, the gap in r²SCAN with a U missed measured ones by 0.4 eV on average, and was from 1.0 too narrow to 0.4 too wide.", "r²SCAN+U can choose the wrong magnetic order, or give one to a crystal that really has none.", "Where Cu is beyond divalent, the gap and the moments can be false: r²SCAN with a U gave both to LaCuO₃, whose films are paramagnetic metals (Wang et al., arXiv:2504.07369, 2025)."], "structure": {"cell": {"a": 9.633, "b": 9.053, "c": 5.474, "beta": 96.96}, "sites": [["Cu", "8f", 0.1783, 0.0936, 0.2982], ["In", "4e", 0, 0.4105, 0.25], ["Ir", "4e", 0, 0.7747, 0.25], ["O", "8f", 0.1083, 0.2415, 0.0685], ["O", "8f", 0.1098, 0.3967, 0.6198], ["O", "8f", 0.1232, 0.0864, 0.6385]], "relaxed_in": "r²SCAN+U (U = 3 eV on Cu)", "starting_structure": "a calculated one from the Alexandria database"}, "ground_state": {"method": "r²SCAN+U", "program": "dft", "energy_above_hull_meV_per_atom": 139, "magnetic_order": "antiferromagnetic"}, "notes_on_the_results": {"notes": ["The calculation in r²SCAN gave no ordering temperature. The response leaves out the U with which the crystal was relaxed. The response couldn't be completed, as happens where a moment dies on the finer mesh or the state is unstable, so there are no values."]}, "run_times": {"this_calculation": ["r²SCAN single point (20 atoms, 64 k-points, spin-polarised, light settings): 22 s on 16 vCPUs (AMD EPYC).", "r²SCAN single point with exchange couplings, stopped by an error (20 atoms, 405 k-points, spin-polarised): 10 min on 32 vCPUs (AMD EPYC).", "Together these used 5.5 vCPU-hours."]}}